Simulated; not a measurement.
{"formula": "BaZn(BO3)F", "space_group": "P-6", "property": "core-level binding energy in X-ray photoemission", "of": {"line": "F 1s"}, "method": {"name": "HSE06 without the valence electrons' spin–orbit coupling, with a core electron taken out of one atom in a supercell of 42 atoms, and the valence electrons relaxed (ΔSCF)", "program": "dft", "known_error": "In our tests without moments, this calculation in HSE06 missed 25 measured lines of B to Ti by 0.45 eV on average, mostly on the low side."}, "notes": ["The hole leaves the supercell charged. The DFT code adds 0.85 eV for its periodic images, with the electrons' permittivity of 2.8 to 3.0 that it gives in r²SCAN.", "Counted from the valence band's top, an energy tells as much of that top as of the atom's charge, and a spectrum that is counted from the Fermi level would lie higher.", "The energies are the calculation's own, with no measured line to set their scale. In the supercell, the DFT code's search for a lower state of the electrons was off. Satellites, vibrations and surfaces are left out.", "The remaining notes are on the crystal's structure and ground state.", "The gap in r²SCAN is typically 20 to 30% too narrow, by our tests."], "structure": {"cell": {"a": 5.062, "c": 4.294}, "sites": [["Ba", "1a", 0, 0, 0], ["Zn", "1d", "1/3", "2/3", 0.5], ["B", "1f", "2/3", "1/3", 0.5], ["O", "3k", 0.3837, 0.074, 0.5], ["F", "1c", "1/3", "2/3", 0]], "relaxed_in": "r²SCAN", "starting_structure": "a measured one from the Crystallography Open Database"}, "values": {"binding_energy_from_the_valence_band_top_eV": 680.78, "counted_from": "the valence band's top"}, "ground_state": {"method": "r²SCAN", "program": "dft", "energy_above_hull_meV_per_atom": 8, "magnetic_order": "none"}, "notes_on_the_results": {"notes": ["The same calculation in plain r²SCAN gives 682.59 eV. Part of that difference is the core's own, and alike in all of the element's crystals."]}, "run_times": {"this_property": ["HSE06 single point (7 atoms, 48 k-points): 8 s on 16 vCPUs (AMD EPYC).", "r²SCAN DFPT permittivity and Born charges with their ground state (7 atoms, 150 k-points, further k-points of its own for the field's response): 13 s on 4 vCPUs (AMD EPYC).", "pydefect, image-charge correction: 2 s on 4 vCPUs (Intel Xeon).", "HSE06 ΔSCF core-level binding energy from a ground state and a spin-polarised core-hole run (42 atoms, 2×2×2 k-mesh): 5.1 min on 16 vCPUs (AMD EPYC).", "r²SCAN single point (7 atoms, 48 k-points): 5 s on 4 vCPUs (AMD EPYC).", "r²SCAN ΔSCF core-level binding energy from a ground state and a spin-polarised core-hole run (42 atoms, 2×2×2 k-mesh): 25 s on 16 vCPUs (AMD EPYC).", "Together these used 91 vCPU-minutes."]}}